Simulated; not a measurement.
{"formula": "CuMnP2O7", "space_group": "C2", "property": "piezoelectric response", "method": {"name": "r²SCAN+U (U = 1.7 eV on Mn), from the Berry phases and stresses of strained cells, the Born charges and the vibrations at Γ, at 0 K", "program": "dft", "known_error": "In our tests of r²SCAN on three crystals like wurtzite, d₃₃ was 2 to 20% from the measured one, and a soft crystal's coefficients, or those whose electrons' and atoms' parts largely cancel, can be much further off; none of those tests was on a magnet."}, "notes": ["The coefficients are the independent ones of one domain, in Voigt's notation, with x along a and y in the plane of a and b. e is for a held strain, and d for a free crystal. Both change sign in the inverted crystal.", "The remaining notes are on the crystal's structure and ground state.", "r²SCAN binds monovalent Cu in oxides too weakly against divalent Cu and the metal, by about 0.1 eV for each Cu atom in our test against measurement. So it makes Cu₂O unstable against CuO and Cu, though the real one is stable.", "r²SCAN+U can choose the wrong magnetic order, or give one to a crystal that really has none."], "caution": "Some of these results are doubtful; see the notes after them.", "structure": {"cell": {"a": 6.745, "b": 8.393, "c": 4.53, "beta": 106.49}, "sites": [["Cu", "2a", 0, 0, 0], ["Mn", "2a", 0, 0.3825, 0], ["P", "4c", 0.209, 0.6932, 0.4079], ["O", "2b", 0, 0.6932, 0.5], ["O", "4c", 0.1217, 0.1874, 0.2835], ["O", "4c", 0.2147, 0.8474, 0.2308], ["O", "4c", 0.2144, 0.5466, 0.2183]], "relaxed_in": "r²SCAN+U (U = 1.7 eV on Mn)", "starting_structure": "a calculated one from the Open Quantum Materials Database"}, "values": {"largest_longitudinal_e_C_per_m2": null, "largest_longitudinal_d_pC_per_N": null, "largest_shear_d_pC_per_N": null, "size_of_hydrostatic_d_pC_per_N": null, "largest_longitudinal_g_mV_m_per_N": null, "largest_thickness_coupling_k2_percent": null, "largest_shear_thickness_coupling_k2_percent": null, "largest_clamped_film_e31f_C_per_m2": null, "largest_harvesting_figure_GPa": null, "e_C_per_m2": null, "d_pC_per_N": null}, "ground_state": {"method": "r²SCAN+U", "program": "dft", "energy_above_hull_meV_per_atom": 30, "magnetic_order": "antiferromagnetic"}, "notes_on_the_results": {"notes": ["Those differ slightly, which adds to the error of any difference between the runs, and can by itself fail a check.", "No reliable coefficients were found. With the atoms free, the lowest eigenvalue of the elastic constants, which counts a shear's constant twice, is −59.2 GPa, and still −23.4 GPa with the vibrations and strains stiffened by their likely error, so in this method the structure is mechanically unstable. The lowest eigenvalue belongs to a strain in the proportions ε₄ = 1, ε₆ = 0.8, with x along a and y in the plane of a and b. What the strained cells gave in r²SCAN+U follows. Those numbers are for a cell that is held in this shape, and don't count as results. Elastic constants, with the atoms free and no field: C₁₁ = 169, C₁₂ = 64.1, C₁₃ = 83.6, C₂₂ = 234, C₂₃ = 126, C₃₃ = 195, C₄₄ = −6.4, C₅₅ = 64.9, C₆₆ = 4.9, C₁₅ = 20.6, C₂₅ = 31.3, C₃₅ = 38.3 and C₄₆ = −28.3 GPa. Piezoelectric stress coefficients, with x along a and y in the plane of a and b: e₁₄ = 3.94, e₁₆ = 1.97, e₂₁ = 0.11, e₂₂ = −0.16, e₂₃ = −0.20, e₂₅ = −0.02, e₃₄ = −3.97 and e₃₆ = −1.74 C/m².", "The remaining notes are on the crystal's structure and ground state.", "The crystal lies 30 meV per atom above another structure of this formula, one built by analogy with a form of ZnMnP₂O₇, in space group P2_1/c.", "The crystal has moments on Cu, which has no U, and in our tests on such compounds the gap in r²SCAN+U was typically a third of HSE06's."]}, "run_times": {"this_property": ["r²SCAN+U finite-difference Γ-point phonons with their ground state (22 atoms, 144 k-points, spin-polarised): 19 min on 16 vCPUs (Intel Xeon).", "r²SCAN+U single point with Berry-phase polarisation, 46 runs (22 atoms, spin-polarised): from 14 s (196 k-points) to 2.5 min (405 k-points) on 16 vCPUs, summing to 45 min.", "HSE06 single point (22 atoms, 30 k-points, spin-polarised): 41 s on 16 vCPUs (AMD EPYC).", "HSE06 DFPT permittivity and Born charges with their ground state (22 atoms, 30 k-points, further k-points of its own for the field's response, spin-polarised): 2.7 min on 32 vCPUs (AMD EPYC).", "r²SCAN+U finite-difference Γ-point phonons with their ground state (22 atoms, 648 k-points, spin-polarised): 6.1 h on 16 vCPUs (Intel Xeon).", "Together these used 116 vCPU-hours."]}}